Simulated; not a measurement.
{"reaction": "[Sn(C₆H₆O₇)(OH)₂(H₂O)₂] ⇌ [Sn(C₆H₅O₇)(OH)₂(H₂O)]⁻ + H₂O + H⁺", "what": "Loss of a proton from Sn(IV) with 1 × citrate, at a net charge of 0", "ligand": {"name": "citrate", "as_a_neutral_molecule": "C₆H₈O₇", "SMILES_without_its_movable_protons,_and_with_its_donors_numbered": "[O-:1]C(CC([O-:4])=[O:5])(CC([O-:6])=[O:7])C([O-:2])=[O:3]"}, "about": "An equilibrium in water at 25 °C and infinite dilution, of the sort that decides what wet etches, cleans and polishes dissolve and keep in solution. A complex here has one central atom, and is given in its lowest form found, with whatever number of bound waters that has. Ions and ligands are crossed to fill series, so many of these species would really precipitate, polymerise or react further, or form too slowly to be seen, and none of that is considered.", "series": ["Loss of a proton from M(IV) with 1 × citrate, at a net charge of 0", "Loss of a proton from Sn(IV) with 1 × L, at a net charge of 0", "Loss of a proton from Sn(IV) with n × citrate, at a net charge of 0", "Loss of a proton from Sn(IV) with 1 × citrate, at a net charge of q"], "method": {"solvent": "There are two models of the water, both inside a continuum. The fuller one gives each solute 12 explicit outer waters, beyond any that are bound to its centre. The other has no outer waters. The continuum has no hydrogen bonds, and hydrates small or highly charged ions too weakly, so without outer waters a reaction that neutralises charge is often too favourable by many powers of ten.", "structures": "The learned potential OrbMol-v2, with a cheap continuum and corrections from DFT, searched the number of bound waters, the donors, the protons' places, the shape and the conformation. The lowest forms were then relaxed in B3LYP-D4 by PySCF, in C-PCM water with SMD's radii, with def2-SVP on H to F, def2-TZVP on heavier atoms (less the main groups' f functions), and diffuse functions on N, chalcogens and halogens. They were ranked by their free energy in ωB97M-V, the main method, less 8 kJ/mol for each bound water, which is our estimate of its gain from outer waters. The lowest was given outer waters, as were any close second and any likely form with one or two more bound waters, which may last only among outer ones. The lowest of those was then taken, by that method and the potential's vibrations, or by DFT's own where those were in doubt. It's used in every method. The model with no outer waters uses the form from which that cluster was begun, which needn't be its own lowest. Except under its clusters, a species is described below as it is with no outer waters.", "outer_waters": "The learned potential searched about 250 arrangements of the outer waters on that form, and B3LYP-D4 relaxed the whole of the likeliest cluster in which the solute keeps its protons and ligands. Its vibrations are from one-sided differences of DFT's forces, less the potential's estimate of their anharmonic error. A solute X has the chemical potential of X(H₂O)₁₂, less that of (H₂O)₁₂ at a twelfth of the liquid's concentration. One minimum so stands for the liquid's many arrangements. Bound waters may come off as it relaxes, which leaves more than 12 outer ones, and those further ones are subtracted at water's own chemical potential. The solute's conformation isn't searched again among the waters, so it may keep an inner hydrogen bond that they would really open. A free ligand, or an ion with only water's ligands, usually has the mean of two or three independent searches. Any CCSD(T) value with outer waters is ωB97M-V's, plus what CCSD(T) changes in the reaction without them, in which each proton is for this counted as H₃O⁺ less H₂O. There is none if a species has another form among the waters.", "free_energies": "All methods share the terms for nuclear motion: a rigid rotor with B3LYP-D4's unscaled harmonic vibrations, from differences of its forces, with Grimme's free-rotor entropy for modes under about 100 cm⁻¹. Small imaginary wavenumbers, which waters' nearly free turns often give, count as real. The terms include the spin's multiplicity and the symmetry number, which for a complex and its clusters is that of its donors on the nearest ideal polyhedron, halved if it's chiral and its ligand isn't. A linear complex has the whole molecule's, if that is larger. Other forms, conformers and orbital degeneracy aren't counted. Solutes are at 1 mol/L, and water is the pure liquid.", "energies": "Final energies are single points by PySCF, in the def2-TZVPD basis with density fitting, in SMD's continuum of water at 25 °C, with SMD18's radii for Br and I and at least 2 Å for each metal. Elements past Kr have def2's scalar-relativistic core potentials, and there is no other relativity, no spin–orbit coupling and no counterpoise correction. The second continuum is C-PCM, with 1.2 times the van der Waals radii (1.32 Å for H, and at least 2.4 Å for metals) and no surface tensions. The values in a vacuum are on the same structures. There most ions with two or more negative charges don't bind their last electrons, which only the basis holds in.", "water": "With outer waters, a water molecule's chemical potential is the step from (H₂O)₁₂ to (H₂O)₁₃, by the means of about 16 searches of each. Without them, it's that of one molecule in the continuum, at 55.34 mol/L.", "protons": "With outer waters, the proton's chemical potential is calculated, as the step from (H₂O)₁₂ to H⁺(H₂O)₁₂. Without them it isn't calculated: its hydration free energy is −1112.5 kJ/mol, which Tissandier and colleagues derived from measurements (as given by Kelly, Cramer and Truhlar, J. Phys. Chem. B 111, 408).", "properties": "Charges, spins and Wiberg's bond orders are of ωB97M-V's orbitals in SMD, in intrinsic atomic orbitals that are built on the free atoms' Hartree–Fock orbitals. The frontier levels are that calculation's too, where the lowest empty one is often a diffuse state, and the dipole is about the centre of mass.", "tests": "Of 464 species that were searched again with twice the starts, 13 came out over 14 kJ/mol lower with outer waters, which is 2.5 powers of ten in a constant, and 13 as much higher. The largest fall was 25 kJ/mol. Of 925 searches of outer waters on ions that had several, 1 ended over 25 kJ/mol above their middle one, or the lower of two. Such a stray is left out, but wouldn't be noticed in a complex with a ligand, which nearly always has only one. In 189 reactions with no outer waters, ωB97M-V/def2-QZVPPD was 2.9 kJ/mol from the main method on average (4.2% of their free energies' mean size). In 189 reactions with no outer waters, ωB97M-V by Psi4 was 0.9 kJ/mol from the main method on average (1.3% of their free energies' mean size).", "runs": "The runs below include those on rival forms, whose warnings needn't apply to the forms that are used."}, "results": [{"model": "with 12 outer waters", "equation": "[Sn(C₆H₆O₇)(OH)₂(H₂O)₂] ⇌ [Sn(C₆H₅O₇)(OH)₂(H₂O)]⁻ + H₂O + H⁺", "known_error": "Against 183 pKa values of complexes and oxoacids that were measured, or follow from measured constants, ωB97M-V's values with 12 outer waters were 1.6 powers of ten off on average (26% of their mean size), with a mean error of −0.3. The other methods' average misses were: PBE0-D3(BJ) 2.2, r²SCAN-D4 2.6, CCSD(T) 2.1 (on 81). Between like-charged cases that differ only in the ion or the ligand, the 1548 changes were off by 55% of their measured mean size, and 90% of the 1221 of a power of ten or more had the right sign. Within one oxidation state, the 563 changes were off by 80% of their measured mean size, and 85% of the 362 of a power of ten or more had the right sign. The check of ωB97M-V, whose marks were 2 powers of ten, 50% and 85%, was missed. For the 50 with this case's charges, the mean error was −1.0, with a standard deviation of 2.2. For the 2 with this ion, the mean error was −1.9. For the 13 with this ligand, the mean error was −0.9, with a standard deviation of 1.4.", "scatter": "Independent searches of one solute's outer waters scatter by about 6 kJ/mol, which here is a standard deviation of about 1.4 in the value.", "pKa": {"ωB97M-V": -0.2, "PBE0-D3(BJ)": -1.3, "r²SCAN-D4": -1.1}, "agreement": "The 3 methods agree in sign, and span 1.1. They share the structures and the model of the water, whose errors aren't in that spread."}, {"model": "with no outer waters", "equation": "[Sn(C₆H₆O₇)(OH)₂(H₂O)₂] ⇌ [Sn(C₆H₅O₇)(OH)₂(H₂O)]⁻ + H₂O + H⁺", "known_error": "Against 184 pKa values of complexes and oxoacids that were measured, or follow from measured constants, ωB97M-V's values with no outer waters were 3.7 powers of ten off on average (61% of their mean size), with a mean error of −1.6. The other methods' average misses were: PBE0-D3(BJ) 3.7, r²SCAN-D4 3.6, LC-ωPBE-D3(BJ) 3.8, CCSD(T) 4.3 (on 98). Between like-charged cases that differ only in the ion or the ligand, the 1583 changes were off by 91% of their measured mean size, and 87% of the 1256 of a power of ten or more had the right sign. Within one oxidation state, the 564 changes were off by 118% of their measured mean size, and 85% of the 363 of a power of ten or more had the right sign. The check of ωB97M-V, whose marks were 2 powers of ten, 50% and 85%, was missed. For the 51 with this case's charges, the mean error was −1.4, with a standard deviation of 3.9. For the 2 with this ion, the mean error was −1.9. For the 13 with this ligand, the mean error was −1.4, with a standard deviation of 2.1.", "pKa": {"ωB97M-V": -4.9, "PBE0-D3(BJ)": -2.2, "r²SCAN-D4": -3.0, "LC-ωPBE-D3(BJ)": -2.8}, "agreement": "The 4 methods agree in sign, and span 2.7, or 55% of ωB97M-V's value. They share the structures and the model of the water, whose errors aren't in that spread.", "in_another_continuum": {"ωB97M-V in C-PCM": -5.4}}], "free_energy's_parts_kJ_per_mol": {"ωB97M-V energy in a vacuum": 1304.0, "ωB97M-V SMD solvation": -131.5, "the protons' cited hydration": -1112.5, "B3LYP-D4 nuclear motion, with spin and symmetry": -87.6, "total with no outer waters": -27.7, "ωB97M-V change to the model with outer waters": 26.7, "total with 12 outer waters": -1.0}, "species": [{"species": "[Sn(C₆H₆O₇)(OH)₂(H₂O)₂]", "spin": "singlet", "coordination_number": 6, "shape": "distorted octahedral", "opposite_each_other": ["H₂O and OH", "H₂O and carboxyl O (like atom 2) of C₆H₆O₇", "OH and alcohol O of C₆H₆O₇"], "bonds_to_the_centre": [{"donor": "alcohol O of C₆H₆O₇", "B3LYP-D4_lengths_Å": [2.048], "ωB97M-V_bond_orders": [0.5]}, {"donor": "carboxyl O (like atom 2) of C₆H₆O₇", "B3LYP-D4_lengths_Å": [2.111], "ωB97M-V_bond_orders": [0.42]}, {"donor": "OH", "B3LYP-D4_lengths_Å": [1.999, 2.015], "ωB97M-V_bond_orders": [0.66, 0.63]}, {"donor": "H₂O", "B3LYP-D4_lengths_Å": [2.216, 2.221], "ωB97M-V_bond_orders": [0.32, 0.31]}], "ωB97M-V_charges_e": {"Sn": 1.97, "C₆H₆O₇": -1.23, "OH, on average": -0.54, "H₂O, on average": 0.17}, "the_ligands'_movable_protons_are_on": {"carboxyl O (like atom 4)": 2}, "most_positive_proton": {"on": "O", "ωB97M-V_charge_e": 0.451, "B3LYP-D4_bond_length_Å": 0.975}, "ωB97M-V_levels_eV": {"highest filled": -10.057, "lowest empty": 0.23}, "ωB97M-V_dipole_D": 15.68, "ωB97M-V_SMD_solvation_energy_kJ_per_mol": -233.0, "B3LYP-D4_zero_point_energy_kJ_per_mol": 545.3, "symmetry_number": 0.5, "searched": {"relaxations by the learned potential": 308, "constitutions ranked by DFT": 32, "forms that DFT began to relax": 9}, "other_forms": [{"form": "[Sn(C₆H₅O₇)(OH)(H₂O)₂]", "spin": "singlet", "shape": "octahedral", "donors": {"alcohol O of C₆H₅O₇": 1, "carboxyl O (like atom 4) of C₆H₅O₇": 1, "carboxyl O (like atom 2) of C₆H₅O₇": 1, "H₂O": 2, "OH": 1}, "the_ligands'_movable_protons_are_on": {"carboxyl O (like atom 4)": 1}, "free_energy_above_it_with_no_outer_waters_kJ_per_mol": {"ωB97M-V": 0.0, "PBE0-D3(BJ)": -1.3, "r²SCAN-D4": 2.8, "LC-ωPBE-D3(BJ)": -4.9}}, {"form": "[Sn(C₆H₆O₇)(OH)₂(H₂O)]", "spin": "singlet", "shape": "octahedral", "donors": {"alcohol O of C₆H₆O₇": 1, "carboxyl O (like atom 4) of C₆H₆O₇": 1, "carboxyl O (like atom 2) of C₆H₆O₇": 1, "OH": 2, "H₂O": 1}, "the_ligands'_movable_protons_are_on": {"carboxyl O (like atom 4)": 2}, "free_energy_above_it_with_no_outer_waters_kJ_per_mol": {"ωB97M-V": 6.0, "PBE0-D3(BJ)": 11.5, "r²SCAN-D4": 13.8, "LC-ωPBE-D3(BJ)": 7.0}}], "B3LYP-D4_harmonic_wavenumbers_cm⁻¹": "37 53 57 67 85 96 104 116 130 136 155 161 170 191 196 199 225 234 243 244 255 284 319 329 345 359 381 401 431 486 529 546 547 570 573 592 603 626 656 688 706 748 758 798 854 871 899 911 923 935 948 954 981 1056 1096 1138 1181 1259 1274 1290 1310 1330 1359 1377 1406 1430 1469 1590 1612 1696 1728 1746 2950 3059 3072 3123 3155 3256 3689 3707 3769 3776 3780 3780", "B3LYP-D4_atoms_Å": "Sn 0.000 0.000 0.000; O -1.930 0.138 0.672; C -2.170 -0.447 1.942; C -2.166 0.665 3.029; C -3.025 1.878 2.716; O -3.596 2.520 3.583; O -3.084 2.254 1.446; C -3.527 -1.159 1.934; C -3.654 -2.343 1.013; O -4.853 -2.907 1.097; O -2.789 -2.786 0.271; C -1.025 -1.424 2.332; O 0.074 -1.317 1.648; O -1.165 -2.201 3.273; H -2.468 0.263 4.003; H -1.138 1.051 3.128; H -3.781 -1.507 2.946; H -4.315 -0.442 1.653; O 1.706 -0.486 -0.923; O -0.786 1.024 -1.808; O 0.568 1.711 0.900; O -0.720 -1.803 -1.069; H -2.598 1.559 0.894; H -4.907 -3.670 0.488; H 2.400 0.158 -0.711; H -1.593 1.552 -1.668; H -0.149 1.611 -2.254; H 1.459 1.978 0.622; H -0.955 -1.675 -2.003; H -1.525 -2.169 -0.609", "its_clusters_with_outer_waters": [{"hydrogen_bonds_given_to_the_outer_waters": 6, "hydrogen_bonds_taken_from_them": 5, "ωB97M-V_charge_on_them_e": 0.29, "B3LYP-D4_bonds_to_the_centre_Å": {"alcohol O of C₆H₆O₇": [2.063], "carboxyl O (like atom 2) of C₆H₆O₇": [2.118], "OH": [2.016, 2.031], "H₂O": [2.141, 2.157]}, "ωB97M-V_chemical_potential_less_that_with_no_outer_waters_kJ_per_mol": -37.1}], "the_first_cluster's_B3LYP-D4_atoms_Å": "Sn 0.000 0.000 0.000; O -1.914 0.228 0.734; C -2.197 -0.470 1.933; C -2.152 0.531 3.121; C -2.962 1.799 2.916; O -3.514 2.384 3.836; O -3.000 2.286 1.684; C -3.586 -1.129 1.850; C -3.687 -2.334 0.949; O -4.695 -3.121 1.236; O -2.913 -2.581 0.022; C -1.114 -1.548 2.220; O -0.038 -1.493 1.502; O -1.295 -2.376 3.111; H -2.473 0.054 4.055; H -1.109 0.865 3.252; H -3.930 -1.423 2.850; H -4.307 -0.383 1.476; O 1.661 -0.678 -0.919; O -0.460 1.580 -1.370; O 0.907 1.334 1.233; O -0.931 -1.448 -1.300; H -2.529 1.618 1.078; H -4.730 -3.930 0.604; H 2.429 -0.067 -0.830; H -1.214 1.488 -2.020; H 0.371 1.964 -1.840; H 0.494 2.217 1.148; H -1.055 -1.258 -2.288; H -1.770 -1.793 -0.900; O -2.426 -5.959 -1.307; H -1.708 -5.440 -0.861; H -2.368 -5.715 -2.244; O 1.400 5.035 -1.141; H 0.682 4.754 -0.529; H 1.014 5.744 -1.677; O 1.519 -0.193 -3.641; H 1.574 -0.427 -2.681; H 1.579 0.777 -3.641; O -0.641 -4.486 0.139; H 0.185 -4.077 -0.215; H -1.255 -3.743 0.272; O 3.507 1.701 1.662; H 2.520 1.573 1.561; H 3.616 2.615 1.965; O -1.108 -0.910 -3.837; H -0.166 -0.610 -3.902; H -1.634 -0.085 -3.784; O 1.675 2.589 -2.372; H 1.636 3.512 -2.019; H 2.425 2.161 -1.894; O 3.656 1.249 -0.984; H 3.765 1.491 -0.027; H 4.545 1.074 -1.328; O -4.831 -5.228 -0.255; H -3.959 -5.476 -0.664; H -5.439 -5.104 -1.000; O -0.471 3.762 0.454; H -1.266 3.978 0.966; H -0.765 3.121 -0.222; O -2.489 1.406 -3.082; H -3.342 1.238 -2.649; H -2.626 2.204 -3.619; O 1.768 -3.410 -0.764; H 1.778 -2.423 -0.836; H 1.991 -3.726 -1.653"}, {"species": "[Sn(C₆H₅O₇)(OH)₂(H₂O)]⁻", "spin": "singlet", "coordination_number": 6, "shape": "octahedral", "opposite_each_other": ["H₂O and carboxyl O (like atom 4) of C₆H₅O₇", "OH and alcohol O of C₆H₅O₇", "OH and carboxyl O (like atom 2) of C₆H₅O₇"], "bonds_to_the_centre": [{"donor": "alcohol O of C₆H₅O₇", "B3LYP-D4_lengths_Å": [2.053], "ωB97M-V_bond_orders": [0.49]}, {"donor": "carboxyl O (like atom 4) of C₆H₅O₇", "B3LYP-D4_lengths_Å": [2.117], "ωB97M-V_bond_orders": [0.41]}, {"donor": "carboxyl O (like atom 2) of C₆H₅O₇", "B3LYP-D4_lengths_Å": [2.146], "ωB97M-V_bond_orders": [0.39]}, {"donor": "OH", "B3LYP-D4_lengths_Å": [2.006, 2.009], "ωB97M-V_bond_orders": [0.64, 0.63]}, {"donor": "H₂O", "B3LYP-D4_lengths_Å": [2.263], "ωB97M-V_bond_orders": [0.28]}], "ωB97M-V_charges_e": {"Sn": 1.96, "C₆H₅O₇": -2.04, "OH, on average": -0.55, "H₂O": 0.19}, "the_ligands'_movable_protons_are_on": {"carboxyl O (like atom 4)": 1}, "most_positive_proton": {"on": "O", "ωB97M-V_charge_e": 0.445, "B3LYP-D4_bond_length_Å": 0.974}, "ωB97M-V_levels_eV": {"highest filled": -9.867, "lowest empty": 0.384}, "ωB97M-V_dipole_D": 12.67, "ωB97M-V_SMD_solvation_energy_kJ_per_mol": -333.8, "B3LYP-D4_zero_point_energy_kJ_per_mol": 444.2, "symmetry_number": 0.5, "searched": {"relaxations by the learned potential": 308, "constitutions ranked by DFT": 32, "forms that DFT began to relax": 9}, "other_forms": [{"form": "[Sn(C₆H₆O₇)(OH)₃(H₂O)]⁻", "spin": "singlet", "shape": "octahedral", "donors": {"alcohol O of C₆H₆O₇": 1, "carboxyl O (like atom 2) of C₆H₆O₇": 1, "OH": 3, "H₂O": 1}, "the_ligands'_movable_protons_are_on": {"carboxyl O (like atom 4)": 2}, "free_energy_above_it_with_no_outer_waters_kJ_per_mol": {"ωB97M-V": 31.6, "PBE0-D3(BJ)": 30.1, "r²SCAN-D4": 26.7, "LC-ωPBE-D3(BJ)": 34.0}}], "B3LYP-D4_harmonic_wavenumbers_cm⁻¹": "54 58 62 75 80 110 115 125 146 150 156 173 178 185 206 215 222 249 273 304 319 326 344 412 434 500 519 539 552 565 574 597 627 681 689 725 748 826 853 856 901 904 908 939 952 984 1068 1097 1166 1203 1267 1296 1317 1342 1356 1366 1391 1400 1484 1592 1644 1686 1749 2951 3058 3062 3126 3163 3714 3778 3784 3789", "B3LYP-D4_atoms_Å": "Sn 0.000 0.000 0.000; O 1.474 -1.303 -0.588; C 2.541 -0.581 -1.189; C 2.187 -0.224 -2.646; C 0.921 0.590 -2.912; O 0.006 0.715 -1.992; O 0.772 1.093 -4.029; C 3.797 -1.469 -1.171; C 4.180 -2.001 0.198; O 5.337 -2.192 0.539; O 3.177 -2.298 1.015; C 2.791 0.738 -0.393; O 1.774 1.175 0.280; O 3.876 1.314 -0.445; H 2.054 -1.172 -3.195; H 3.026 0.303 -3.122; H 4.657 -0.944 -1.600; H 3.594 -2.351 -1.802; O -1.025 1.544 0.766; O -1.435 -1.386 -0.231; O 0.417 -0.780 2.083; H -2.295 -1.064 0.084; H -0.085 -0.336 2.790; H -1.968 1.326 0.843; H 2.314 -2.035 0.557; H 1.353 -0.733 2.348", "its_clusters_with_outer_waters": [{"hydrogen_bonds_given_to_the_outer_waters": 3, "hydrogen_bonds_taken_from_them": 8, "ωB97M-V_charge_on_them_e": -0.24, "B3LYP-D4_bonds_to_the_centre_Å": {"alcohol O of C₆H₅O₇": [2.074], "carboxyl O (like atom 4) of C₆H₅O₇": [2.118], "carboxyl O (like atom 2) of C₆H₅O₇": [2.15], "OH": [2.015, 2.028], "H₂O": [2.126]}, "ωB97M-V_chemical_potential_less_that_with_no_outer_waters_kJ_per_mol": -26.5}], "the_first_cluster's_B3LYP-D4_atoms_Å": "Sn 0.000 0.000 0.000; O 1.180 -1.398 -0.977; C 2.222 -0.749 -1.700; C 1.690 -0.222 -3.047; C 0.432 0.635 -3.021; O -0.167 0.904 -1.908; O -0.010 1.065 -4.098; C 3.342 -1.772 -1.961; C 3.856 -2.482 -0.726; O 5.020 -2.843 -0.605; O 2.971 -2.742 0.220; C 2.768 0.443 -0.859; O 1.951 0.902 0.038; O 3.885 0.908 -1.065; H 1.460 -1.087 -3.688; H 2.472 0.353 -3.566; H 4.186 -1.307 -2.482; H 2.934 -2.558 -2.619; O -0.846 1.695 0.724; O -1.655 -1.137 -0.163; O 0.361 -0.766 1.950; H -2.460 -0.703 0.213; H 0.495 -1.770 2.023; H -1.310 1.510 1.557; H 2.087 -2.332 -0.056; H 1.015 -0.284 2.557; O -0.170 -3.258 -2.532; H 0.360 -2.611 -2.012; H -0.952 -2.733 -2.800; O 0.566 -3.358 2.077; H 1.455 -3.645 1.818; H -0.028 -3.622 1.323; O -1.218 -3.790 0.087; H -0.824 -3.896 -0.804; H -1.478 -2.833 0.076; O -3.040 2.232 -0.914; H -2.195 2.111 -0.421; H -2.884 1.877 -1.820; O 1.983 0.513 3.536; H 1.525 0.754 4.356; H 2.203 1.376 3.090; O -2.715 1.176 -3.497; H -1.783 1.281 -3.806; H -3.273 1.512 -4.214; O -2.471 -1.579 -2.731; H -2.594 -0.687 -3.114; H -2.199 -1.397 -1.797; O 0.339 4.084 1.271; H -0.110 3.231 1.040; H -0.240 4.502 1.926; O -4.019 0.101 0.551; H -3.799 0.916 0.036; H -4.102 0.400 1.469; O 2.615 2.686 2.038; H 2.535 2.098 1.254; H 1.849 3.295 1.918; O 5.743 -4.235 1.720; H 4.943 -4.311 2.262; H 5.450 -3.746 0.919; O -3.471 4.951 -1.110; H -4.293 5.132 -0.629; H -3.343 3.975 -1.027"}], "run_times": ["a search by a learned potential (OrbMol-v2, with a cheap continuum), with single points and forces by B3LYP-D4 in C-PCM water in PySCF, 2 runs (32 to 33 atoms): 1,037 to 1,281 s each on 16 vCPUs (AMD EPYC).", "relaxation of the likeliest forms by B3LYP-D4 in C-PCM water, in PySCF, 2 runs (29 to 33 atoms): 937 to 1,334 s each on 16 vCPUs (AMD EPYC).", "a search by a learned potential (OrbMol-v2, with a cheap continuum), with single points by B3LYP-D4 in C-PCM water in PySCF (3 atoms): 18 s on 8 vCPUs (AMD EPYC).", "relaxation of the likeliest forms by B3LYP-D4 in C-PCM water, in PySCF (3 atoms): 17 s on 4 vCPUs (AMD EPYC).", "vibrations by B3LYP-D4 in C-PCM water, in PySCF (3 atoms): 5 s on 4 vCPUs (AMD EPYC).", "def2-TZVPD single points in PySCF, in four functionals in SMD water, and in ωB97M-V also in C-PCM and a vacuum (3 atoms): 11 s on 4 vCPUs (AMD EPYC).", "def2-TZVPD single points in PySCF, in four functionals in SMD water, and in ωB97M-V also in C-PCM and a vacuum, 8 runs (26 to 30 atoms): 856 to 2,038 s each on 8 vCPUs (AMD EPYC, Intel Xeon).", "vibrations by B3LYP-D4 in C-PCM water, in PySCF, 2 runs (29 to 30 atoms): 784 to 1,017 s each on 32 vCPUs (AMD EPYC, Intel Xeon).", "vibrations by B3LYP-D4 in C-PCM water, in PySCF, 3 runs (26 to 27 atoms): 1,307 to 1,829 s each on 16 vCPUs (AMD EPYC, Intel Xeon).", "a search of outer waters by a learned potential (OrbMol-v2, with a cheap continuum), 2 runs (62 to 66 atoms): 1,455 to 1,879 s each on 32 vCPUs (AMD EPYC).", "relaxation with outer waters by B3LYP-D4 in C-PCM water, in PySCF, 2 runs (62 to 66 atoms): 1,233 to 1,524 s each on 32 vCPUs (AMD EPYC).", "vibrations with outer waters by B3LYP-D4 in C-PCM water, in PySCF, 9 runs (62 to 66 atoms): 2,863 to 6,612 s each on 32 vCPUs (AMD EPYC, Intel Xeon).", "def2-TZVPD single points in PySCF, in three functionals in SMD water (66 atoms): 1,175 s on 60 vCPUs (Intel Xeon).", "def2-TZVPD single points in PySCF, in three functionals in SMD water (62 atoms): 1,867 s on 32 vCPUs (AMD EPYC)."]}